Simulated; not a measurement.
{"formula": "YZrMn17", "space_group": "P1", "property": "altermagnetism and spin splitting", "method": {"name": "r²SCAN", "program": "dft", "known_error": "Its classing of a given order agreed with a second analysis for all 137 antiferromagnets in our tests, so it is as sure as the calculated order and structure."}, "notes": ["These values belong to the calculated collinear order, which may well not be the real one, and another order would have others.", "The remaining notes are on the crystal's structure and ground state.", "r²SCAN can give a metal moments that are too large, or that the real one lacks, and can choose the wrong order.", "r²SCAN's large moments on Mn made several metals' volumes over 5% too large in our tests."], "caution": "The crystal's structure or ground state is in some doubt; see the notes after the results.", "structure": {"cell": {"a": 6.702, "b": 6.771, "c": 6.794, "alpha": 82.1, "beta": 82.6, "gamma": 83.23}, "sites": [["Y", "1a", 0, 0, 0], ["Zr", "1a", 0.6759, 0.6584, 0.6818], ["Mn", "1a", 0.0489, 0.6455, 0.3342], ["Mn", "1a", 0.0595, 0.3493, 0.6256], ["Mn", "1a", 0.1926, 0.6948, 0.687], ["Mn", "1a", 0.2428, 0.2339, 0.2562], ["Mn", "1a", 0.328, 0.3402, 0.8558], ["Mn", "1a", 0.3363, 0.8449, 0.3399], ["Mn", "1a", 0.352, 0.6275, 0.0408], ["Mn", "1a", 0.3584, 0.0403, 0.6408], ["Mn", "1a", 0.4305, 0.4479, 0.4439], ["Mn", "1a", 0.494, 0.9774, 0.9983], ["Mn", "1a", 0.64, 0.0414, 0.3484], ["Mn", "1a", 0.6405, 0.3316, 0.0496], ["Mn", "1a", 0.6773, 0.213, 0.6888], ["Mn", "1a", 0.6888, 0.6798, 0.2171], ["Mn", "1a", 0.8444, 0.3375, 0.3495], ["Mn", "1a", 0.9775, 0.9814, 0.5206], ["Mn", "1a", 0.9859, 0.4944, 0.9924]], "relaxed_in": "r²SCAN", "starting_structure": "a calculated one from the Alexandria database"}, "values": {"is_altermagnet": false, "largest_spin_moment_within_a_sphere_μB": 3.77}, "ground_state": {"method": "r²SCAN", "program": "dft", "energy_above_hull_meV_per_atom": 54, "magnetic_order": "antiferromagnetic"}, "notes_on_the_results": {"notes": ["In the calculated order, spins are opposed in all of the Mn1–Mn6 pairs at 2.49 Å and in all of the Mn5–Mn7 pairs at 2.49 Å. An element's sites are numbered as they come in the structure. The real crystal's pattern can be another.", "It isn't an altermagnet, since a translation takes one spin's atoms to the other's, which makes the two spins' bands the same at every k-point. None of the orders that were searched is one.", "The remaining notes are on the crystal's structure and ground state.", "The crystal's relaxation began in space group R3m with 19 atoms in the primitive cell, and didn't keep that symmetry.", "A non-collinear magnetic order, of which none was calculated, is likely to be lower."]}}